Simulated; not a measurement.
{"formula": "MgMnPt4Ga2", "space_group": "C2/m", "property": "Bader charges", "method": {"name": "r²SCAN, with Bader's analysis of the density", "program": "our DFT code", "known_error": "In our tests on over 100 crystals, our DFT code's and VASP's mean charges of an element differed by 0.01 e in the median, and by about 0.3 e at most, in perchlorates, where our DFT code's match a calculation with all the electrons."}, "notes": ["Sites are numbered by element in the order of the structure's list, and are given only where an element's atoms differ by 0.05 e or more.", "A Bader charge is not an oxidation state: in a salt it's usually smaller, and in an alloy it also counts how the atoms share the space.", "Our own script averages the atoms' charges, and gives any maximum of the density on a bond between two like atoms of a non-metal or metalloid to those atoms.", "Electrons between the atoms, as in an electride, count as an atom's unless the density has a maximum there.", "The values leave out spin–orbit coupling.", "The remaining notes are on the crystal's structure and ground state.", "r²SCAN can give a metal moments that are too large, or that the real one lacks, and can choose the wrong order."], "values": {"mean_charges_e": {"Mg": 1.64, "Mn": 1.03, "Pt": -1.04, "Ga": 0.75}, "charges_of_unlike_sites_e": {"Pt1": -0.96, "Pt2": -1.12}, "mean_basin_volumes_Å3": {"Mg": 4.9, "Mn": 9.8, "Pt": 20.4, "Ga": 11.4}}, "structure": {"cell": {"a": 7.315, "b": 4.567, "c": 7.314, "beta": 102.64}, "sites": [["Mg", "2a", 0, 0, 0], ["Mn", "2d", 0, 0.5, 0.5], ["Pt", "4i", 0.1264, 0, 0.378], ["Pt", "4i", 0.3761, 0, 0.1281], ["Ga", "4i", 0.2524, 0, 0.751]], "relaxed_in": "r²SCAN", "starting_structure": "a calculated one from the Alexandria database"}, "ground_state": {"method": "r²SCAN", "program": "our DFT code", "energy_above_hull_meV_per_atom": 58, "magnetic_order": "ferromagnetic"}, "notes_on_the_results": {"notes": ["The remaining notes are on the crystal's structure and ground state.", "The crystal's relaxation began in space group R-3m with 8 atoms in the primitive cell, and didn't keep that symmetry."]}, "run_times": {"this_property": ["Our DFT code, r²SCAN single point with Bader charges (16 atoms, 432 k-points, spin-polarised): 74 s on 16 vCPUs (AMD EPYC)."]}}